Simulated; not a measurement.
{"formula": "SrNiRu2O8", "space_group": "C2/m", "property": "effective masses", "method": {"name": "r²SCAN+U without spin–orbit coupling or phonons, as the bare bands' conductivity masses, averaged over each edge's carriers at 300 K", "program": "The DFT code and BoltzTraP2 26.3.1"}, "notes": ["A carrier's mass is the harmonic mean over directions.", "The distance to the next band is the least at one k-point, among the states within 0.1 eV of the edge.", "The moments are held in their order, which a real crystal may have lost at 300 K. Another order, even of nearly the same energy, can halve or double a heavy mass.", "Values are capped at 50 mₑ. A heavier mass is only rough, and the interpolation's noise can make it far too light.", "These masses can depend strongly on the U, and with the same U two codes differed by a quarter in one of our tests. Real carriers in such a crystal may hop as small polarons, which are left out.", "The remaining notes are on the crystal's structure and ground state.", "r²SCAN+U can choose the wrong magnetic order, or give one to a crystal that really has none."], "caution": "Some of these results are doubtful; see the notes after them.", "structure": {"cell": {"a": 8.348, "b": 5.755, "c": 7.321, "beta": 94.07}, "sites": [["Sr", "2a", 0, 0, 0], ["Ni", "2c", 0, 0, 0.5], ["Ru", "4i", 0.3792, 0, 0.7126], ["O", "4i", 0.2374, 0, 0.5249], ["O", "4i", 0.2962, 0, 0.9275], ["O", "8j", 0.0051, 0.2391, 0.2926]], "relaxed_in": "r²SCAN+U (U = 2.4 eV on Ni)", "starting_structure": "a calculated one from the Alexandria database"}, "values": {"electron_mass_mₑ": 4.1, "electron_masses_by_direction_mₑ": {"along b": 2.2, "along a": 3.7, "normal to the ab plane": "over 50"}, "electron_density_of_states_mass_mₑ": 3.9, "effective_density_of_conduction_states_at_300_K_per_cm3": 1.9e+20, "distance_to_the_next_conduction_band_of_its_spin_eV": 0.05, "hole_mass_mₑ": 5.7, "hole_masses_by_direction_mₑ": {"along b": 2.3, "along a": 11, "normal to the ab plane": "over 50"}, "hole_density_of_states_mass_mₑ": 5.6, "effective_density_of_valence_states_at_300_K_per_cm3": 3.3e+20, "distance_to_the_next_valence_band_of_its_spin_eV": 0.17}, "ground_state": {"method": "r²SCAN+U", "program": "dft", "energy_above_hull_meV_per_atom": 102, "magnetic_order": "antiferromagnetic"}, "notes_on_the_results": {"notes": ["Electrons: 2.16 mₑ along b, 3.68 along a and 220 normal to the ab plane, with a harmonic mean of 4.05. Their density-of-states mass, with all bands and valleys, is 3.86 mₑ. At the edge's own wavevector, the next band of its spin lies 0.29 eV higher. Among the states within 0.1 eV of the edge, that vertical distance falls to about 0.05 eV.", "Holes: 2.27 mₑ along b, 11.3 along a and 2100 normal to the ab plane, with a harmonic mean of 5.68. Their density-of-states mass, with all bands and valleys, is 5.62 mₑ. At the edge's own wavevector, the next band of its spin lies 0.36 eV lower. Among the states within 0.1 eV of the edge, that vertical distance falls to about 0.17 eV.", "The gap of these bands, 0.86 eV, is well under HSE06's, 2.13, but HSE06 can overstate the gaps of such compounds, so either may be the nearer.", "The magnetic cell is twice as large as the crystal's primitive cell. That folds the bands, so the next band can be the same one, brought from another wavevector.", "The remaining notes are on the crystal's structure and ground state.", "The crystal has moments on Ru, which has no U, and in our tests on such compounds the gap in r²SCAN+U was typically a third of HSE06's.", "The ground state leaves out spin–orbit coupling, which is strong on Ru, and can change or remove the moments, and with them the order and any gap."], "on_the_method": {"known_error": "We have no test on magnets or on bands as narrow as its electrons' and holes', whose masses depend strongly on the functional and the U, and whose real carriers often hop as small polarons."}}, "run_times": {"this_property": ["r²SCAN+U single point with band energies, 4 runs (24 atoms, 120 k-points, spin-polarised): from 34 s (bands at 57 k-points) to 1.8 min (bands at 320 k-points) on 16 vCPUs (AMD EPYC), summing to 5.4 min.", "BoltzTraP2, band interpolation and Boltzmann transport (24 atoms, 16 bands, 231 irreducible k-points): 8 s on 4 vCPUs (AMD EPYC).", "Together these used 87 vCPU-minutes."]}}